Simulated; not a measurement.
{"formula": "Mn5Co6As", "space_group": "Immm", "property": "relaxed structure and formation energy", "method": {"name": "r²SCAN", "program": "dft", "known_error": "On magnetic metals in our tests, it missed measured formation enthalpies by 0.08 eV per atom and volumes by 2% on average. Its competing phases and elements may have used any of our builds. Put on one zero, their energies agreed within 0.13 meV per atom in nine of ten, but about one magnetic run in fifty ended in another state."}, "notes": ["A learned potential took the relaxation's first steps, and DFT finished it. No distortion of lower symmetry was looked for, except any that an order of spins or orbitals brings, so the crystal may be unstable against one.", "The hull is built from a list of measured and predicted phases of these elements, in the same method. Most of those were relaxed by a learned potential and then loosely by DFT, which in a few left the potential's cell as it was.", "In our tests the cohesive energies of 22 transition metals missed by 0.4 eV per atom on average, and a compound carries its elements' errors in proportion.", "The states at the Fermi level are averaged over about 0.1 eV.", "A label such as Mn1 counts that element's sites, in the structure's order.", "Our list of phases has no other structure of this formula, so none was compared.", "r²SCAN puts the magnetic metals Cr, Fe and Co too low in energy beside many of their compounds, so one that has been made can seem unstable, most of all where that element is among its competing phases. In our tests, the formation energies of CoSb, Co₂P, Zr₂Co, HfCo₂, FeGe, FeSi and Cr₃Si lay about 0.1 to 0.2 eV per atom above measured ones, but those of Pt's alloys with Cr or Fe (CrPt₃, FePt, FePt₃ and Fe₃Pt) lay about as far below.", "r²SCAN can give a metal moments that are too large, or that the real one lacks, and can choose the wrong order.", "r²SCAN's large moments on Mn made several metals' volumes over 5% too large in our tests."], "structure": {"cell": {"a": 4.023, "b": 5.7, "c": 12.108}, "sites": [["Mn", "2a", 0, 0, 0], ["Mn", "4i", 0, 0, 0.3302], ["Mn", "4j", 0.5, 0, 0.1664], ["Co", "4h", 0, 0.2471, 0.5], ["Co", "8l", 0, 0.2516, 0.1658], ["As", "2d", 0.5, 0, 0.5]], "relaxed_in": "r²SCAN", "before_relaxation": {"source": "a guess, made by putting other elements into another crystal's structure, and relaxing or resizing it with learned potentials", "space_group": "Immm", "cell": {"a": 4.023, "b": 5.7, "c": 12.094}, "sites": [["Mn", "2a", 0, 0, 0], ["Mn", "4i", 0, 0, 0.3281], ["Mn", "4j", 0.5, 0, 0.1659], ["Co", "4h", 0, 0.2455, 0.5], ["Co", "8l", 0, 0.2531, 0.1652], ["As", "2d", 0.5, 0, 0.5]]}}, "values": {"formation_energy_eV_per_atom": -0.174, "energy_above_hull_meV_per_atom": 41, "cohesive_energy_eV_per_atom": 4.12, "band_gap_eV": 0.0, "states_at_fermi_level_per_eV_per_atom": 0.57, "unenhanced_sommerfeld_coefficient_mJ_per_K2_per_mol_of_atoms": 1.35, "density_g_per_cm3": 8.41, "volume_Å3_per_atom": 11.57, "magnetic_order": "ferromagnetic", "kind_of_order_is_decided_in_this_method": true, "net_moment_μB_per_formula_unit": 22.0, "dimensions_of_bonding": 3, "is_polar": false, "nearest_neighbours_Å": {"Mn–Co": 2.45, "Co–As": 2.46}, "neighbours": {"Mn1": "8 Co at 2.47 Å, 4 Mn at 2.85 Å and 2 As at 2.85 Å", "Mn2": "8 Co (2 at 2.45, 4 at 2.46 and 2 at 2.49 Å), 4 Mn (2 at 2.82 and 2 at 2.85 Å) and 2 As at 2.88 Å", "Mn3": "8 Co (4 at 2.47 and 4 at 2.48 Å) and 6 Mn (2 at 2.82 and 4 at 2.85 Å)", "Co1": "2 As at 2.46 Å, 6 Mn (2 at 2.47, 2 at 2.48 and 2 at 2.49 Å) and 6 Co (1 at 2.82, 4 at 2.84 and 1 at 2.88 Å)", "Co2": "7 Mn at 2.45 to 2.48 Å, 1 As at 2.46 Å and 6 Co at 2.83 to 2.87 Å", "As": "8 Co at 2.46 Å and 6 Mn (2 at 2.85 and 4 at 2.88 Å)"}, "lowest_mixture_of_other_formulas": [{"formula": "MnCo2", "space_group": "Cmmm", "share_of_atoms": 0.708, "formation_energy_eV_per_atom": -0.151, "structure_is_from": "our own calculations"}, {"formula": "Mn3As2", "space_group": "Ibam", "share_of_atoms": 0.208, "formation_energy_eV_per_atom": -0.43, "structure_is_from": "our own calculations"}, {"formula": "Mn2Co", "space_group": "I4/mmm", "share_of_atoms": 0.083, "formation_energy_eV_per_atom": -0.227, "structure_is_from": "our own calculations"}], "energy_above_that_mixture_meV_per_atom": 41}, "notes_on_the_results": {"notes": ["The formation energy is relative to antiferromagnetic δ-Mn (lower in r²SCAN than its usual form), ferromagnetic fcc Co (lower in r²SCAN than its usual form) and black As (not its usual form).", "The relaxed crystal is itself among the listed phases, one built by analogy with a form of Mn₅Co₆Ge."]}, "run_times": {"relaxation_and_ground_state": ["The learned potential PET-OMat, first guess at the structure, which DFT may not use (12 atoms): 6 s on 4 vCPUs (Intel Xeon).", "r²SCAN single point (12 atoms, 64 k-points, spin-polarised): 19 s on 4 vCPUs (AMD EPYC).", "r²SCAN single point, 38 runs (spin-polarised): from 9 s (12 atoms, 320 k-points, light settings) to 56 s (48 atoms, 108 k-points, light settings) on 16 vCPUs (AMD EPYC), summing to 12 min.", "r²SCAN relaxation, 6 runs (spin-polarised): from 19 s (12 atoms, 243 k-points, 7 steps) to 2.2 min (48 atoms, 105 k-points, 7 steps) on 16 vCPUs (AMD EPYC), summing to 5.2 min.", "r²SCAN single point with band energies, 2 runs (12 atoms, 576 k-points, spin-polarised): 29 s (bands at 16 k-points) and 39 s (bands at 249 k-points) on 16 vCPUs (AMD EPYC).", "Together these used 4.9 vCPU-hours."]}}